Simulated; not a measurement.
{"formula": "Rb3SnCl6", "space_group": "P2_1/c", "property": "Bader charges", "method": {"name": "r²SCAN+rVV10, with Bader's analysis of the density", "program": "our DFT code", "known_error": "In our tests on over 100 crystals, our DFT code's and VASP's mean charges of an element differed by 0.01 e in the median, and by about 0.3 e at most, in perchlorates, where our DFT code's match a calculation with all the electrons."}, "notes": ["A Bader charge is not an oxidation state: in a salt it's usually smaller, and in an alloy it also counts how the atoms share the space.", "Our own script averages the atoms' charges, and gives any maximum of the density on a bond between two like atoms of a non-metal or metalloid to those atoms.", "The values leave out spin–orbit coupling.", "The remaining notes are on the crystal's structure and ground state.", "r²SCAN+rVV10 can choose the wrong magnetic order, or give one to a crystal that really has none."], "caution": "The crystal's structure or ground state is in some doubt; see the notes after the results.", "structure": {"cell": {"a": 7.432, "b": 8.155, "c": 12.942, "beta": 123.47}, "sites": [["Rb", "2a", 0, 0, 0], ["Rb", "4e", 0.2153, 0.083, 0.7487], ["Sn", "2d", 0.5, 0, 0.5], ["Cl", "4e", 0.1596, 0.1663, 0.45], ["Cl", "4e", 0.277, 0.725, 0.4328], ["Cl", "4e", 0.3966, 0.047, 0.2744]], "relaxed_in": "r²SCAN+rVV10", "starting_structure": "a calculated one from the Alexandria database"}, "values": {"mean_charges_e": {"Rb": 0.87, "Sn": 1.71, "Cl": -0.72}, "mean_basin_volumes_Å3": {"Rb": 28.6, "Sn": 16.5, "Cl": 36.4}}, "ground_state": {"method": "r²SCAN+rVV10", "program": "our DFT code", "energy_above_hull_meV_per_atom": 88, "magnetic_order": "antiferromagnetic"}, "notes_on_the_results": {"notes": ["The remaining notes are on the crystal's structure and ground state.", "In r²SCAN+rVV10, a gap as narrow as this crystal's is often half the real one, or less.", "By the formula's charges, its Sn has a partly filled s shell, so in the real crystal those ions may split into two valences, and have no moments. In our tests the lowest forms of BaBiO₃, SrBiO₃ and BiO₂ had two Bi sites and no moments."]}, "run_times": {"this_property": ["Our DFT code, r²SCAN+rVV10 single point with Bader charges (40 atoms, 32 k-points, spin-polarised): 2.7 min on 16 vCPUs (Intel Xeon)."]}}